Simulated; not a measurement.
{"property": "capture of carriers at a defect's level", "host": "diamond", "formula": "C", "space_group": "Fd-3m", "defect": "Ni on a site of C", "symbol": "Ni_C", "level": "(-1/-2)", "series": ["Capture at the levels of Ni_C in diamond", "Capture at the (-1/-2) level of Ni_C in diamond, alone and with a neighbouring defect", "Capture at the (-1/-2) level of defects on a site of C in diamond", "Capture at the (-1/-2) level of Ni on a group-IV site, in several hosts"], "method": "Every value is calculated by DFT, and not measured, in our plane-wave PAW DFT code. Each is under its method's name: the screened hybrid HSE06; DD-r²SCAN, which is r²SCAN with a share of 1/ε∞ = 0.173 of unscreened exact exchange; the middle-range hybrid HISS; or plain r²SCAN, whose gap is too narrow. The cell has 216 sites, on r²SCAN's lattice, with a shifted 2×2×2 k-mesh and smooth cutoffs centred on 390 eV (HSE06 and HISS) and 480 eV (DD-r²SCAN and r²SCAN). Each charge's start came from a search of many sites, shapes and spins in r²SCAN and HSE06. HSE06 relaxed those starts. To find two states that a downhill path joins, one charge's structure is then given the other charge and relaxed. Each method relaxed both states at those spins, and followed each along the line through the minima, with closed shells kept unpolarised. Lower electronic states were searched for at both minima's structures, and not at the other points. The points take a looser SCF tolerance than the default, which moved a test's energy by under 0.2 meV. Where the carrier leaves its orbital on the defect, the difference of the two curves is extended as a straight line. Levels have Kumagai and Oba's correction (Phys. Rev. B 89, 195205), and count from that method's own band edges. Cross-sections follow Alkauskas, Yan and Van de Walle (Phys. Rev. B 90, 075202), on each method's anharmonic curves. All take HSE06's electron–phonon coupling with the bands within 26 meV of the edge, uncorrected for the cell's charge, and a point charge's Sommerfeld factor at HSE06's harmonic mean mass. That analysis is by our own code. There is no spin–orbit coupling, dispersion term, vibrational entropy or narrowing of the gap by vibrations.", "lab_check": {"result": "This kind missed most of the marks that were set before it was compared with measurements. Only its levels passed. The figures are HSE06's, mostly for Si, Ge and GaN, and no gate oxide or silicon nitride was checked.", "levels": "Passed in HSE06 and DD-r²SCAN, and missed in the other two. 55 of 57 were found, and missed by 0.13 eV on average (10% of the gap), and by up to 0.67. DD-r²SCAN's missed by 0.13, HISS's by 0.18 and r²SCAN's by 0.28. Differences within a host missed by 0.14 eV, which is 90% of their mean size, though those over 0.2 eV had the right sign in 93% of pairs. The only three in oxides (Ga₂O₃ and ZnO) were all about 0.4 eV too shallow (34 to 71% of their depth). HSE06's gaps of GaN and AlN are 8% too narrow, and the other hybrids' 5 to 16% too wide. Oxides' gaps may be further off.", "relaxation_energies": "Missed. 20 were too large by 0.17 eV on average (53% of the measured mean), as an offset and not a factor, and the other hybrids' were larger still. In GaN about 0.07 eV of that comes from how the measured ones are defined. Changes within a host were good to 28%, and those over 0.1 eV had the right sign in 96% of pairs. Ten phonon energies were 37% too low, largely as they leave out the ions beyond the cell.", "light": "Missed. All 16 energies were too low, by 0.45 eV on average (17%; DD-r²SCAN's missed by 12% and HISS's by 11%) and by up to 1.3 in ZnO, though changes over 0.2 eV within a host all had the right sign. Ten widths in GaN were within 11% on average, but their order was unreliable.", "cross_sections": "Missed badly. 30 of 44 got a value. The 16 that release under three times their relaxation energy were off by a median factor of 10, and by up to 10⁵. The other 14 were off by a median factor of about 6,000, and by up to 10¹⁰ or more, nearly all too low, as were all 7 at attractive centres.", "barriers": "Missed. The cross-sections' own had a value for only 11, which missed by 0.02 eV on average, or as much as their size. Of the 16 classical barriers on the curves, 8 were under 0.1 eV, and the rest were 0.12 to 2.3 eV. So a high barrier or a small cross-section here doesn't show that the real capture is slow."}, "known_error": "A random sample, of 69 levels of 25 defects, was repeated in HSE06 in a cell about twice as large, at one k-point. In gaps over 2 eV the levels moved by 0.3% of the gap on average, the relaxation energies by 1.5% of their mean and the barriers by 5% of theirs. In narrower gaps those were 1.3%, 7% and 27%, the last mostly in a few cases. Cross-sections typically moved under twofold, but at worst by over 10⁵ (in Ge). By the later, fuller set of those repeats, about one in nine distances between the minima, and one in seven Huang–Rhys factors, moved by 10% or more. Searching 26 crossings in all coordinates changed their barriers by about 20% of their mean, and lowered 5 by over 0.1 eV. In a small cell, VASP's HSE06 repeated 172 sums of the two relaxation energies to 0.3% of their mean in the wider gaps, and to 0.5% in the narrower. In one more it ended in another electronic state, and was 55% higher. A barrier that rests on an extended curve is rough. Searching 47 defects again, with three times the random moves, found a state that was over 0.1 eV lower at 5 of their 154 stable charges (3%), all in oxides.", "definitions": "Q is the mass-weighted distance along the straight line from the higher charge's minimum (x = 0) to the lower's (x = 1). A charge's relaxation energy is its energy at the other's structure above its own minimum. Its phonon energy is from the cell's curvature along Q about that minimum, and its Huang–Rhys factor counts the phonons in its relaxation. A barrier on the curves is the least classical energy at which the two states meet, with the carrier at its band's edge. Tunnelling or a crossing off the line can make a real activation energy far lower, and a repulsive centre's field adds to it. Marcus's is (released − λ)²/4λ, for the mean relaxation energy λ, where the two are within twofold. A capture is inverted if it releases more than the final charge's relaxation energy. Light's energies are vertical ones, between the level and that band's edge. They're given where they lie in the gap and both charges keep the carrier on the defect, and don't show that it glows. A width is at half height, for a Gaussian. It takes one vibration along the line for all those in the cell, and so is narrower than they would give wherever soft and stiff ones both take part. A cross-section is for direct capture by many phonons alone, into one final structure, and is the coefficient over √(3kT/m), with the density-of-states mass. It leaves out capture through excited or hydrogen-like states, other vibrations, Auger capture and light, so a real one can be far larger. The carrier is taken to be in its band, though many oxides trap holes by themselves. A host's atom between the sites, with an empty site beside it, has sometimes just swung aside by about 1 Å, with its bonds whole. A small v is a vacancy.", "notes_with_values_in_HSE06_unless_they_name_another_method": ["Some of these results are doubtful; see the notes after them."], "band_gap_eV": {"HSE06": 5.29, "DD-r²SCAN": 5.59, "HISS": 6.02, "r²SCAN": 4.36}, "level_above_valence_band_eV": {"HSE06": 4.68, "DD-r²SCAN": 4.85, "HISS": 5.03, "r²SCAN": 4.25}, "distance_between_the_minima_u½Å": {"HSE06": 0.93, "DD-r²SCAN": 0.95, "HISS": 0.9, "r²SCAN": 0.92}, "longest_move_of_an_atom_Å": {"HSE06": 0.1, "DD-r²SCAN": 0.1, "HISS": 0.1, "r²SCAN": 0.1}, "states": [{"charge": -1, "net_spin_μB": 3, "structure_in_HSE06": "One Ni lies on a 4-fold site of C, with 4 C at 1.77 Å.", "relaxation_energy_eV": {"HSE06": 0.21, "DD-r²SCAN": 0.22, "HISS": 0.21, "r²SCAN": 0.2}, "phonon_energy_meV": {"HSE06": 44, "DD-r²SCAN": 45, "HISS": 46, "r²SCAN": 44}, "Huang_Rhys_factor": {"HSE06": 4.6, "DD-r²SCAN": 4.9, "HISS": 4.5, "r²SCAN": 4.6}}, {"charge": -2, "net_spin_μB": 2, "structure_in_HSE06": "One Ni lies on a 4-fold site of C, with 4 C at 1.76 to 1.79 Å.", "relaxation_energy_eV": {"HSE06": 0.19, "DD-r²SCAN": 0.19, "HISS": 0.19, "r²SCAN": 0.17}, "phonon_energy_meV": {"HSE06": 43, "DD-r²SCAN": 44, "HISS": 45, "r²SCAN": 42}, "Huang_Rhys_factor": {"HSE06": 4.3, "DD-r²SCAN": 4.3, "HISS": 4.2, "r²SCAN": 4.0}}], "electron_capture": {"reaction": "Ni_C(-1) + e⁻ → Ni_C(-2)", "centre": "repulsive", "energy_released_eV": {"HSE06": 0.61, "DD-r²SCAN": 0.74, "HISS": 0.99, "r²SCAN": 0.11}, "barrier_rests_on_an_extended_curve_in": "HSE06, DD-r²SCAN, HISS and r²SCAN", "barrier_on_the_curves_eV": {"r²SCAN": 0.01}, "Marcus's_barrier_eV": {"HSE06": 0.22, "DD-r²SCAN": 0.35, "HISS": 0.78, "r²SCAN": 0.01}, "emitted_light_eV": {"HSE06": 0.43, "DD-r²SCAN": 0.55, "HISS": 0.8}, "its_width_at_0_K_eV": {"HSE06": 0.2, "HISS": 0.21}, "absorbed_light_that_frees_the_carrier_eV": {"HSE06": 0.82, "DD-r²SCAN": 0.96, "HISS": 1.2, "r²SCAN": 0.31}, "doubts_on_the_cross_section": "In HSE06 the capture releases over three times its relaxation energy, where one vibration gives far too little, and other routes usually take over.", "direct_multiphonon_cross_section_at_300_K_cm²": {"HSE06": 1.5e-21, "DD-r²SCAN": 2.4e-22, "HISS": "under 1e-24", "r²SCAN": 1.2e-19}, "in_HSE06": {"coupling_eV_per_u½Å": 0.012, "coupling_taken_at": "Ni_C(-2)", "Sommerfeld_factor_at_300_K": 0.00065, "coefficient_at_300_K_cm³_per_s": 2.5e-14, "cross_section_cm²": {"150 K": 5.9e-23, "450 K": 1.1e-20}, "its_activation_energy_near_300_K_eV": 0.13}}, "hole_capture": {"reaction": "Ni_C(-2) + h⁺ → Ni_C(-1)", "centre": "attractive", "energy_released_eV": {"HSE06": 4.68, "DD-r²SCAN": 4.85, "HISS": 5.03, "r²SCAN": 4.25}, "barrier_rests_on_an_extended_curve_in": "HSE06, DD-r²SCAN, HISS and r²SCAN", "barrier_on_the_curves_eV": {"HSE06": "over 2.5", "DD-r²SCAN": "over 2.5", "HISS": "over 2.5", "r²SCAN": "over 2.5"}, "Marcus's_barrier_eV": {"HSE06": "over 2.5", "DD-r²SCAN": "over 2.5", "HISS": "over 2.5", "r²SCAN": "over 2.5"}, "emitted_light_eV": {"HSE06": 4.48, "DD-r²SCAN": 4.63, "HISS": 4.82, "r²SCAN": 4.05}, "its_width_at_0_K_eV": {"HSE06": 0.23, "DD-r²SCAN": 0.24, "HISS": 0.24, "r²SCAN": 0.23}, "absorbed_light_that_frees_the_carrier_eV": {"HSE06": 4.87, "DD-r²SCAN": 5.04, "HISS": 5.22}, "doubts_on_the_cross_section": "In HSE06 the capture releases over three times its relaxation energy, where one vibration gives far too little, and other routes usually take over. An attractive centre often captures much faster through its hydrogen-like states.", "direct_multiphonon_cross_section_at_300_K_cm²": {"HSE06": "under 1e-24", "DD-r²SCAN": "under 1e-24", "HISS": "under 1e-24", "r²SCAN": "under 1e-24"}, "in_HSE06": {"coupling_eV_per_u½Å": 0.025, "coupling_taken_at": "Ni_C(-2)", "Sommerfeld_factor_at_300_K": 32.0}}, "agreement_between_methods": {"the_level_lies": {"in the gap's upper half": "HSE06, DD-r²SCAN, HISS and r²SCAN"}, "the_lower_barrier_on_the_curves_is": {"the electron's": "HSE06, DD-r²SCAN, HISS and r²SCAN"}, "the_electron's_capture_is": {"inverted": "HSE06, DD-r²SCAN and HISS", "not inverted": "r²SCAN"}, "the_hole's_capture_is": {"inverted": "HSE06, DD-r²SCAN, HISS and r²SCAN"}, "range_of_λ_among_the_hybrids_as_percent_of_its_mean": 4}, "atoms_in_HSE06": {"orbital_that_takes_the_carrier": "By Löwdin's projections at x = 0.5 and one k-point, which can make like atoms differ, it has 41% on Ni1 (mostly d), 19% on C4 (mostly p) and 19% on C1 (mostly p), and 2% on the half of the atoms that is furthest from the defect.", "bonds_and_near_distances_that_change_most_Å_from_-1_to_-2": ["C6–C4 1.498 → 1.462", "C5–C1 1.498 → 1.463", "C3–Ni1 1.768 → 1.788", "C2–Ni1 1.768 → 1.788", "C8–C10 1.524 → 1.514", "C7–C9 1.524 → 1.514"], "columns": "atom | place at x = 0, in Å from the defect's middle | move to x = 1, in Å | moments at x = 0 and 1, in μB", "nearest_atoms": ["Ni1 | 0.00 0.00 0.00 | 0.00 0.10 0.00 | 1.45 1.16", "C1 | -1.02 1.02 -1.02 | -0.05 -0.01 -0.05 | 0.19 0.07", "C2 | 1.02 -1.02 -1.02 | -0.03 0.02 0.03 | 0.19 0.12", "C3 | -1.02 -1.02 1.02 | 0.03 0.02 -0.03 | 0.19 0.12", "C4 | 1.02 1.02 1.02 | 0.05 -0.01 0.05 | 0.19 0.06", "C5 | -1.81 0.02 -1.81 | -0.02 0.00 -0.02 | 0.02 0.01", "C6 | 1.81 0.02 1.81 | 0.02 0.00 0.02 | 0.02 0.01", "C7 | -2.70 0.89 -2.70 | -0.02 -0.01 -0.02 | 0.02 0.00", "C8 | 2.70 0.89 2.70 | 0.02 -0.01 0.02 | 0.02 0.00", "C9 | -3.57 0.00 -3.57 | -0.01 0.00 -0.01 | 0.00 0.00", "C10 | 3.57 0.00 3.57 | 0.01 0.00 0.01 | 0.00 0.00"]}, "curves_in_HSE06": {"columns": "x | Q in u½Å | the cell's energy in eV above its own minimum, of Ni_C(-1) | of Ni_C(-2). Brackets mark a point that the curve leaves out, as one charge's electrons are changing their state there or before it, and a dash one that wasn't obtained.", "points": ["-3.58 | -3.32 | 2.601 | –", "-2.63 | -2.44 | 1.404 | –", "-1.73 | -1.60 | 0.601 | –", "-0.83 | -0.77 | 0.138 | (0.165)", "0.00 | 0.00 | 0.000 | 0.186", "0.25 | 0.23 | 0.013 | 0.105", "0.50 | 0.46 | 0.051 | 0.047", "0.75 | 0.70 | 0.115 | 0.012", "1.00 | 0.93 | 0.206 | 0.000", "1.86 | 1.72 | 0.724 | 0.148", "2.71 | 2.51 | 1.575 | 0.616", "3.54 | 3.29 | 2.730 | 1.414", "4.40 | 4.07 | (4.186) | 2.612"]}, "host_crystal": {"primitive_cell_Å": ["0.0000 1.7799 -1.7799", "-1.7799 -1.7799 0.0000", "0.0000 1.7799 1.7799"], "supercell_matrix": [[-3, 0, 3], [-3, 0, -3], [-3, -6, -3]], "nearest_image_Å": 10.7, "means_over_directions_in_r²SCAN": {"optical_permittivity": 5.78, "static_permittivity": 5.78}, "masses_of_one_band_and_valley_in_HSE06": {"electron": {"density_of_states": 0.48, "harmonic_mean": 0.37}, "hole": {"density_of_states": 0.61, "harmonic_mean": 0.33}}}, "notes_on_the_results": {"notes_with_values_in_HSE06_unless_they_name_another_method": ["In DD-r²SCAN and r²SCAN the carrier changes its orbital on the defect between the minima. The curves keep to one orbital, so barriers beyond that change are less sure."]}, "run_times": ["HSE06 relaxation and search for lower electronic states in our DFT code, 3 runs (216 atoms): 23 to 36 s each on one H200.", "HSE06 in our DFT code: both charges' relaxations, the points of both curves, and the searches for lower electronic states (216 atoms): 297 s on one H200.", "HSE06 relaxation of the perfect supercell, and band edges in the primitive cell, in our DFT code (216 atoms): 9 s on one H200.", "HSE06 electron–phonon couplings with the band edges in our DFT code (216 atoms): 128 s on one H200.", "DD-r²SCAN in our DFT code: both charges' relaxations, the points of both curves, and the searches for lower electronic states (216 atoms): 343 s on one H200.", "DD-r²SCAN relaxation of the perfect supercell, and band edges in the primitive cell, in our DFT code (216 atoms): 12 s on one H200.", "HISS in our DFT code: both charges' relaxations, the points of both curves, and the searches for lower electronic states (216 atoms): 280 s on one H200.", "HISS relaxation of the perfect supercell, and band edges in the primitive cell, in our DFT code (216 atoms): 27 s on one H200.", "r²SCAN in our DFT code: both charges' relaxations, the points of both curves, and the searches for lower electronic states (216 atoms): 1,568 s on 32 vCPUs (AMD EPYC).", "r²SCAN relaxation of the perfect supercell, and band edges in the primitive cell, in our DFT code (216 atoms): 27 s on 32 vCPUs (Intel Xeon)."]}